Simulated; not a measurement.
{"series": "Capture at the (-1/-2) level of defects on a site of O in hexagonal La₂O₃", "what_changes": "the atom that is put in", "about": "These values are gathered from the members' own records, and the series may have further members that aren't given here. A pair of members is compared in the methods that have both. The methods disagree on it if two put it in opposite orders, each by more than any stated margin, and it's otherwise too close to tell if one is within that margin. Signs are counted likewise. A percentage is null where the mean size is within the margin. Agreement between methods doesn't show that they're right.", "quantities": [{"quantity": "the level above the valence band, in eV", "methods_and_checks": ["DFT, in supercells of 120 to 224 sites, with the screened hybrid HSE06, r²SCAN with 1/ε∞ of exact exchange (DD-r²SCAN), the middle-range hybrid HISS and plain r²SCAN. Each has its own band edges and its own curves, along the line between the two charges' minima. A small v is a vacancy. HSE06's levels passed their lab check, missing 55 measured ones, mostly in Si, Ge and GaN, by 0.13 eV on average (10% of the gap), while HISS's and r²SCAN's failed it. HSE06's differences within a host missed by 0.14 eV, nearly their own mean size, its only three in oxides were about 0.4 eV too shallow, and no gate oxide or silicon nitride was checked."], "members": [{"member": "v_O", "note": "It lies on site 1 of O's 2 kinds (6 La at a mean 2.73 Å in the crystal). Its own record has further notes. The carrier lies on a few of the host's atoms, with much of it far from the defect. So this is probably the host's own polaron, held at most by the defect's charge and strain.", "DD-r²SCAN": 5.65, "HISS": 5.77}, {"member": "C_O", "HSE06": 3.62, "DD-r²SCAN": 4.23, "HISS": 4.37, "r²SCAN": 2.95}]}, {"quantity": "the mean of the two charges' relaxation energies, in eV", "methods_and_checks": ["DFT, in supercells of 120 to 224 sites, with the screened hybrid HSE06, r²SCAN with 1/ε∞ of exact exchange (DD-r²SCAN), the middle-range hybrid HISS and plain r²SCAN. Each has its own band edges and its own curves, along the line between the two charges' minima. A small v is a vacancy. These missed their lab check: 20 in HSE06, mostly in GaN, were too large by 0.17 eV on average (53% of their mean), as an offset and not a factor, though changes within a host were good to 28%."], "members": [{"member": "v_O", "note": "It lies on site 1 of O's 2 kinds (6 La at a mean 2.73 Å in the crystal). Its own record has further notes. The carrier lies on a few of the host's atoms, with much of it far from the defect. So this is probably the host's own polaron, held at most by the defect's charge and strain.", "HSE06": 0.63, "DD-r²SCAN": 0.65, "HISS": 0.65}, {"member": "C_O", "HSE06": 0.73, "DD-r²SCAN": 0.74, "HISS": 0.76, "r²SCAN": 0.68}], "agreement": {"margin": 0.03, "all methods": {"on_each_member's_sign": {"agree": 2, "disagree": 0}, "on_each_pair's_order": {"agree": 1, "disagree": 0}}, "DD-r²SCAN against HSE06": {"on_each_member's_sign": {"agree": 2, "disagree": 0}, "on_each_pair's_order": {"agree": 1, "disagree": 0}, "mean_difference": 0.015, "mean_absolute_difference_as_percent_of_the_mean_size": 2.2, "mean_absolute_difference_in_changes_between_members_as_percent_of_their_mean_size": 10.0}, "HISS against HSE06": {"on_each_member's_sign": {"agree": 2, "disagree": 0}, "on_each_pair's_order": {"agree": 1, "disagree": 0}, "mean_difference": 0.025, "mean_absolute_difference_as_percent_of_the_mean_size": 3.7, "mean_absolute_difference_in_changes_between_members_as_percent_of_their_mean_size": 10.0}}}, {"quantity": "the classical barrier to capturing an electron, in eV, where the level is in the gap and the curves give one under 2.5", "methods_and_checks": ["DFT, in supercells of 120 to 224 sites, with the screened hybrid HSE06, r²SCAN with 1/ε∞ of exact exchange (DD-r²SCAN), the middle-range hybrid HISS and plain r²SCAN. Each has its own band edges and its own curves, along the line between the two charges' minima. A small v is a vacancy. These missed their lab check: half of 16 in HSE06 were 0.12 to 2.3 eV where the measured activation energy is under 0.09, so a high one doesn't show that the real capture is slow."], "members": [{"member": "v_O", "note": "It lies on site 1 of O's 2 kinds (6 La at a mean 2.73 Å in the crystal). Its own record has further notes. The carrier lies on a few of the host's atoms, with much of it far from the defect. So this is probably the host's own polaron, held at most by the defect's charge and strain.", "HSE06": 0.08, "DD-r²SCAN": 0.02}, {"member": "C_O"}]}]}